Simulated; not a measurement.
{"formula": "CuZnGaF6", "space_group": "P-31c", "property": "relaxed structure and formation energy", "method": {"name": "r²SCAN", "program": "dft", "known_error": "On oxides and halides in our tests, it missed measured formation enthalpies by 0.07 eV per atom and volumes by 1% on average. Its competing phases and elements may have used any of our builds. Put on one zero, their energies agreed within 0.13 meV per atom in nine of ten, but about one magnetic run in fifty ended in another state."}, "notes": ["A learned potential took the relaxation's first steps, and DFT finished it. No distortion of lower symmetry was looked for, except any that an order of spins or orbitals brings, so the crystal may be unstable against one.", "The hull is built from a list of measured and predicted phases of these elements, in the same method. Most of those were relaxed by a learned potential and then loosely by DFT, which in a few left the potential's cell as it was.", "In our tests the cohesive energies of 22 transition metals missed by 0.4 eV per atom on average, and a compound carries its elements' errors in proportion.", "The formation energy is relative to fcc Cu, hcp Zn, α-Ga and F₂ molecules.", "Our list of phases has no other structure of this formula, so none was compared.", "r²SCAN puts Cu's and Ag's filled d levels too high, so such a compound's gap is typically 1 to 2 eV too narrow, and can close."], "caution": "Some of these results are doubtful; see the notes after them.", "structure": {"cell": {"a": 5.198, "c": 9.182}, "sites": [["Cu", "2b", 0, 0, 0], ["Zn", "2c", "1/3", "2/3", 0.25], ["Ga", "2d", "2/3", "1/3", 0.25], ["F", "12i", 0.0193, 0.3691, 0.6363]], "relaxed_in": "r²SCAN", "before_relaxation": {"source": "a calculated one from the Alexandria database", "space_group": "P-31c", "cell": {"a": 5.289, "c": 9.376}, "sites": [["Cu", "2b", 0, 0, 0], ["Zn", "2c", "1/3", "2/3", 0.25], ["Ga", "2d", "2/3", "1/3", 0.25], ["F", "12i", 0.0196, 0.3678, 0.6367]]}}, "values": {"formation_energy_eV_per_atom": -2.341, "energy_above_hull_meV_per_atom": 118, "cohesive_energy_eV_per_atom": 3.84, "band_gap_eV": 0.0, "states_at_fermi_level_per_eV_per_atom": 0.05, "unenhanced_sommerfeld_coefficient_mJ_per_K2_per_mol_of_atoms": 0.11, "density_g_per_cm3": 4.83, "volume_Å3_per_atom": 11.94, "magnetic_order": "none", "dimensions_of_bonding": 3, "is_polar": false, "nearest_neighbours_Å": {"Ga–F": 1.9, "Zn–F": 2.04, "Cu–F": 2.25}, "neighbours": {"Cu": "6 F at 2.25 Å [CuF₆ octahedron]", "Zn": "6 F at 2.04 Å [ZnF₆ octahedron, angles 77 to 96°]", "Ga": "6 F at 1.90 Å [GaF₆ octahedron, angles 84 to 93°]", "F": "1 Ga at 1.90 Å, 1 Zn at 2.04 Å and 1 Cu at 2.25 Å"}, "shortest_distances_of_other_pairs_Å": {"Zn–Ga": 3.0, "Cu–Zn": 3.78, "Cu–Ga": 3.78}, "lowest_mixture_of_other_formulas": [{"formula": "GaF3", "space_group": "R-3c", "share_of_atoms": 0.444, "formation_energy_eV_per_atom": -2.903, "structure_is_from": "the Materials Project"}, {"formula": "ZnF2", "space_group": "P4_2/mnm", "share_of_atoms": 0.333, "formation_energy_eV_per_atom": -2.591, "structure_is_from": "the Materials Project"}, {"formula": "CuF2", "space_group": "P2_1/c", "share_of_atoms": 0.167, "formation_energy_eV_per_atom": -1.833, "structure_is_from": "the Materials Project"}, {"formula": "Cu", "share_of_atoms": 0.056}], "energy_above_that_mixture_meV_per_atom": 118}, "notes_on_the_results": {"notes": ["The states at the Fermi level are averaged over about 0.1 eV. Its bands overlap so little that this average may be what gives it most of them, so they and the Sommerfeld coefficient are only rough.", "Through its 6 F, Cu shares corners with 6 Zn and 6 Ga. Through its 6 F, Zn shares edges with 3 Ga, and corners with 6 Cu. Through its 6 F, Ga shares edges with 3 Zn, and corners with 6 Cu.", "No lower state came from starting with parallel or opposed spins.", "Any gap is under 0.05 eV, as the valence and conduction bands touch or nearly do. They are at most 0.02 eV apart."]}, "run_times": {"relaxation_and_ground_state": ["The learned potential PET-MAD, first guess at the structure, which DFT may not use (18 atoms): 12 s on 4 vCPUs (Intel Xeon).", "r²SCAN single point, 3 runs (18 atoms): from 14 s (196 k-points, light settings) to 21 s (48 k-points, spin-polarised) on 4 vCPUs, summing to 49 s.", "r²SCAN single point, 6 runs: from 8 s (18 atoms, 196 k-points, spin-polarised, light settings) to 23 s (36 atoms, 96 k-points, spin-polarised, light settings) on 16 vCPUs (AMD EPYC), summing to 87 s.", "r²SCAN relaxation (18 atoms, 196 k-points, 5 steps): 11 s on 16 vCPUs (AMD EPYC).", "r²SCAN single point (18 atoms, 196 k-points, spin-polarised, light settings): 13 s on 16 vCPUs (AMD EPYC).", "r²SCAN single point with band energies, 3 runs (18 atoms, 320 k-points): from 9 s (bands at 39 k-points) to 20 s (bands at 440 k-points) on 16 vCPUs (AMD EPYC), summing to 42 s.", "Together these used 45 vCPU-minutes."]}}